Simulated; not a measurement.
{"formula": "C16H12N4S2", "space_group": "P-1", "property": "effective masses", "method": {"name": "r²SCAN+rVV10 without spin–orbit coupling or phonons, as the bare bands' conductivity masses, averaged over each edge's carriers at 300 K", "program": "The DFT code and BoltzTraP2 26.3.1"}, "notes": ["A carrier's mass is the harmonic mean over directions.", "The distance to the next band is the least at one k-point, among the states within 0.1 eV of the edge.", "A density-of-states mass gives the effective density of states at 300 K, and can lie under the conductivity mass where a band isn't parabolic.", "Values are capped at 50 mₑ. A heavier mass is only rough, and the interpolation's noise can make it far too light.", "Coordinates of k are in the reciprocal axes of the conventional cell."], "caution": "Some of these results are doubtful; see the notes after them.", "structure": {"cell": {"a": 7.124, "b": 8.649, "c": 11.787, "alpha": 84.25, "beta": 79.31, "gamma": 82.04}, "sites": [["C", "2i", 0.0053, 0.3191, 0.424], ["C", "2i", 0.0326, 0.4723, 0.4446], ["C", "2i", 0.0836, 0.4535, 0.9627], ["C", "2i", 0.076, 0.2708, 0.3126], ["C", "2i", 0.0897, 0.7769, 0.4833], ["C", "2i", 0.1276, 0.5689, 0.3542], ["C", "2i", 0.1538, 0.7234, 0.3764], ["C", "2i", 0.1944, 0.505, 0.2475], ["C", "2i", 0.3093, 0.9849, 0.7534], ["C", "2i", 0.3269, 0.2387, 0.6745], ["C", "2i", 0.4019, 0.9214, 0.6499], ["C", "2i", 0.413, 0.1911, 0.565], ["C", "2i", 0.4136, 0.0426, 0.0379], ["C", "2i", 0.4464, 0.7572, 0.6371], ["C", "2i", 0.454, 0.028, 0.5537], ["C", "2i", 0.4636, 0.2964, 0.4662], ["H", "2i", 0.0773, 0.7223, 0.0174], ["H", "2i", 0.0596, 0.1546, 0.2908], ["H", "2i", 0.1131, 0.8931, 0.5002], ["H", "2i", 0.1487, 0.241, 0.8904], ["H", "2i", 0.2262, 0.7965, 0.3062], ["H", "2i", 0.261, 0.9088, 0.8292], ["H", "2i", 0.2719, 0.5729, 0.1757], ["H", "2i", 0.2978, 0.3624, 0.6901], ["H", "2i", 0.324, 0.2548, 0.1058], ["H", "2i", 0.4063, 0.6763, 0.7113], ["H", "2i", 0.4275, 0.4209, 0.475], ["H", "2i", 0.4483, 0.7668, 0.9872], ["N", "2i", 0.0526, 0.3127, 0.9455], ["N", "2i", 0.1688, 0.3607, 0.2278], ["N", "2i", 0.2767, 0.1385, 0.7652], ["N", "2i", 0.4297, 0.188, 0.053], ["S", "2i", 0.2191, 0.9541, 0.0954], ["S", "2i", 0.2893, 0.5293, 0.9098]], "relaxed_in": "r²SCAN+rVV10", "starting_structure": "a measured one from the Crystallography Open Database"}, "values": {"electron_mass_mₑ": 2.3, "electron_masses_by_direction_mₑ": {"at 12° from the normal to the bc plane": 1.1, "at 9° from b": 4.0, "at 7° from the normal to the ab plane": 6.5}, "electron_density_of_states_mass_mₑ": 2.6, "effective_density_of_conduction_states_at_300_K_per_cm3": 1e+20, "conduction_bottom_at": "zone-boundary point k = (0.5, 0.5, 0)", "distance_to_the_next_conduction_band_eV": 0.1, "hole_mass_mₑ": 19, "hole_masses_by_direction_mₑ": {"at 12° from a": 8.1, "at 19° from the normal to the ac plane": 46, "at 12° from the normal to the ab plane": "over 50"}, "hole_density_of_states_mass_mₑ": 13, "effective_density_of_valence_states_at_300_K_per_cm3": 1.2e+21, "valence_top_at": "near k = (0.05, −0.29, 0.22)", "distance_to_the_next_valence_band_eV": 0.0}, "ground_state": {"method": "r²SCAN+rVV10", "program": "dft", "energy_above_hull_meV_per_atom": 179, "magnetic_order": "none"}, "notes_on_the_results": {"notes": ["Holes, whose edge lies at a point near k = (0.05, −0.29, 0.22): 8.06 mₑ at 12° from a, 46.2 at 19° from the normal to the ac plane and 100 at 12° from the normal to the ab plane, with a harmonic mean of 19.3. Their density-of-states mass, with all bands and valleys, is 13.3 mₑ. At the edge's own wavevector, the next band lies 0.05 eV lower. Among the states within 0.1 eV of the edge, that vertical distance falls to zero.", "HSE06 puts the valence top at zone-boundary point k = (0.5, 0.5, 0), so the holes' masses may differ from these.", "The remaining notes are on the crystal's structure and ground state.", "In our tests on crystals of molecules, so narrow a gap in r²SCAN+rVV10 was typically 25 to 40% narrower than HSE06's, which may itself be too narrow."], "on_the_method": {"known_error": "We have no test on crystals of molecules or on bands as narrow as its holes', whose masses depend strongly on the functional, and whose real carriers often hop as small polarons."}}, "run_times": {"this_property": ["r²SCAN+rVV10 single point with band energies, 6 runs (68 atoms, 18 k-points): from 7 s (bands at 1 k-point) to 2.6 min (bands at 320 k-points) on 16 vCPUs, summing to 5.3 min.", "BoltzTraP2, band interpolation and Boltzmann transport (68 atoms, 9 bands, 420 irreducible k-points): 6 s on 4 vCPUs (AMD EPYC).", "Together these used 86 vCPU-minutes."]}}